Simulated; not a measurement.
{"property": "capture of carriers at a defect's level", "host": "α-Al₂O₃", "formula": "Al2O3", "space_group": "R-3c", "defect": "Hg on a site of Al", "symbol": "Hg_Al", "level": "(-2/-3)", "series": ["Capture at the levels of Hg_Al in α-Al₂O₃", "Capture at the (-2/-3) level of Hg_Al in α-Al₂O₃, alone and with a neighbouring defect", "Capture at the (-2/-3) level of defects on a site of Al in α-Al₂O₃", "Capture at the (-2/-3) level of Hg on a cation's site, in several hosts"], "method": "Every value is calculated by DFT, and not measured, in our plane-wave PAW DFT code. Each is under its method's name: the screened hybrid HSE06; DD-r²SCAN, which is r²SCAN with a share of 1/ε∞ = 0.322 of unscreened exact exchange; the middle-range hybrid HISS; or plain r²SCAN, whose gap is too narrow. The cell has 190 sites, on r²SCAN's lattice, with one mean-value k-point and smooth cutoffs centred on 510 eV (HSE06 and HISS) and 540 eV (DD-r²SCAN and r²SCAN). Each charge's start came from a search of many sites, shapes and spins in r²SCAN and HSE06. HSE06 relaxed those starts. To find two states that a downhill path joins, one charge's structure is then given the other charge and relaxed. Each method relaxed both states at those spins, and followed each along the line through the minima, with closed shells kept unpolarised. Lower electronic states were searched for at both minima's structures, and not at the other points. The points take a looser SCF tolerance than the default, which moved a test's energy by under 0.2 meV. Where the carrier leaves its orbital on the defect, the difference of the two curves is extended as a straight line. Levels have Kumagai and Oba's correction (Phys. Rev. B 89, 195205), and count from that method's own band edges. The ions beyond the cell are added, as a second vibration that a point charge displaces, to the relaxation energies, Huang–Rhys factors, light, barriers and cross-sections. Cross-sections follow Alkauskas, Yan and Van de Walle (Phys. Rev. B 90, 075202), on each method's anharmonic curves. All take HSE06's electron–phonon coupling with the bands within 26 meV of the edge, uncorrected for the cell's charge, and a point charge's Sommerfeld factor at HSE06's harmonic mean mass. That analysis is by our own code. There is no spin–orbit coupling, dispersion term, vibrational entropy or narrowing of the gap by vibrations.", "lab_check": {"result": "This kind missed most of the marks that were set before it was compared with measurements. Only its levels passed. The figures are HSE06's, mostly for Si, Ge and GaN, and no gate oxide or silicon nitride was checked.", "levels": "Passed in HSE06 and DD-r²SCAN, and missed in the other two. 55 of 57 were found, and missed by 0.13 eV on average (10% of the gap), and by up to 0.67. DD-r²SCAN's missed by 0.13, HISS's by 0.18 and r²SCAN's by 0.28. Differences within a host missed by 0.14 eV, which is 90% of their mean size, though those over 0.2 eV had the right sign in 93% of pairs. The only three in oxides (Ga₂O₃ and ZnO) were all about 0.4 eV too shallow (34 to 71% of their depth). HSE06's gaps of GaN and AlN are 8% too narrow, and the other hybrids' 5 to 16% too wide. Oxides' gaps may be further off.", "relaxation_energies": "Missed. 20 were too large by 0.17 eV on average (53% of the measured mean), as an offset and not a factor, and the other hybrids' were larger still. In GaN about 0.07 eV of that comes from how the measured ones are defined. Changes within a host were good to 28%, and those over 0.1 eV had the right sign in 96% of pairs. Ten phonon energies were 37% too low, largely as they leave out the ions beyond the cell.", "light": "Missed. All 16 energies were too low, by 0.45 eV on average (17%; DD-r²SCAN's missed by 12% and HISS's by 11%) and by up to 1.3 in ZnO, though changes over 0.2 eV within a host all had the right sign. Ten widths in GaN were within 11% on average, but their order was unreliable.", "cross_sections": "Missed badly. 30 of 44 got a value. The 16 that release under three times their relaxation energy were off by a median factor of 10, and by up to 10⁵. The other 14 were off by a median factor of about 6,000, and by up to 10¹⁰ or more, nearly all too low, as were all 7 at attractive centres.", "barriers": "Missed. The cross-sections' own had a value for only 11, which missed by 0.02 eV on average, or as much as their size. Of the 16 classical barriers on the curves, 8 were under 0.1 eV, and the rest were 0.12 to 2.3 eV. So a high barrier or a small cross-section here doesn't show that the real capture is slow."}, "known_error": "A random sample, of 69 levels of 25 defects, was repeated in HSE06 in a cell about twice as large, at one k-point. In gaps over 2 eV the levels moved by 0.3% of the gap on average, the relaxation energies by 1.5% of their mean and the barriers by 5% of theirs. In narrower gaps those were 1.3%, 7% and 27%, the last mostly in a few cases. Cross-sections typically moved under twofold, but at worst by over 10⁵ (in Ge). By the later, fuller set of those repeats, about one in nine distances between the minima, and one in seven Huang–Rhys factors, moved by 10% or more. Searching 26 crossings in all coordinates changed their barriers by about 20% of their mean, and lowered 5 by over 0.1 eV. In a small cell, VASP's HSE06 repeated 172 sums of the two relaxation energies to 0.3% of their mean in the wider gaps, and to 0.5% in the narrower. In one more it ended in another electronic state, and was 55% higher. A barrier that rests on an extended curve is rough. Searching 47 defects again, with three times the random moves, found a state that was over 0.1 eV lower at 5 of their 154 stable charges (3%), all in oxides.", "definitions": "Q is the mass-weighted distance along the straight line from the higher charge's minimum (x = 0) to the lower's (x = 1). A charge's relaxation energy is its energy at the other's structure above its own minimum. Its phonon energy is from the cell's curvature along Q about that minimum, and its Huang–Rhys factor counts the phonons in its relaxation. A barrier on the curves is the least classical energy at which the two states meet, with the carrier at its band's edge. Tunnelling or a crossing off the line can make a real activation energy far lower, and a repulsive centre's field adds to it. Marcus's is (released − λ)²/4λ, for the mean relaxation energy λ, where the two are within twofold. A capture is inverted if it releases more than the final charge's relaxation energy. Light's energies are vertical ones, between the level and that band's edge. They're given where they lie in the gap and both charges keep the carrier on the defect, and don't show that it glows. A width is at half height, for a Gaussian. It takes one vibration along the line for all those in the cell, and so is narrower than they would give wherever soft and stiff ones both take part. A cross-section is for direct capture by many phonons alone, into one final structure, and is the coefficient over √(3kT/m), with the density-of-states mass. It leaves out capture through excited or hydrogen-like states, other vibrations, Auger capture and light, so a real one can be far larger. The carrier is taken to be in its band, though many oxides trap holes by themselves. A host's atom between the sites, with an empty site beside it, has sometimes just swung aside by about 1 Å, with its bonds whole. A small v is a vacancy.", "band_gap_eV": {"HSE06": 8.11, "DD-r²SCAN": 10.15, "HISS": 9.45, "r²SCAN": 7.15}, "level_above_valence_band_eV": {"HSE06": 7.4, "DD-r²SCAN": 8.62, "HISS": 8.22, "r²SCAN": 6.57}, "distance_between_the_minima_u½Å": {"HSE06": 2.48, "DD-r²SCAN": 2.3, "HISS": 2.33, "r²SCAN": 2.38}, "longest_move_of_an_atom_Å": {"HSE06": 0.15, "DD-r²SCAN": 0.14, "HISS": 0.15, "r²SCAN": 0.14}, "part_of_each_relaxation_energy_from_ions_beyond_the_cell_eV": 0.39, "states": [{"charge": -2, "net_spin_μB": 1, "structure_in_HSE06": "One Hg lies 0.60 Å from a 6-fold site of Al, with 6 O at 2.17 to 2.60 Å.", "relaxation_energy_eV": {"HSE06": 1.41, "DD-r²SCAN": 1.48, "HISS": 1.51, "r²SCAN": 1.37}, "phonon_energy_meV": {"HSE06": 38, "DD-r²SCAN": 42, "HISS": 42, "r²SCAN": 38}, "Huang_Rhys_factor": {"HSE06": 31.0, "DD-r²SCAN": 29.0, "HISS": 30.0, "r²SCAN": 29.0}}, {"charge": -3, "net_spin_μB": 0, "structure_in_HSE06": "One Hg lies 0.74 Å from a 6-fold site of Al, with 9 O at 2.29 to 2.87 Å and 3 Al at 2.94 Å. Only an atom's twelve nearest neighbours are counted, and others may be as near as the last.", "relaxation_energy_eV": {"HSE06": 1.28, "DD-r²SCAN": 1.4, "HISS": 1.43, "r²SCAN": 1.2}, "phonon_energy_meV": {"HSE06": 36, "DD-r²SCAN": 40, "HISS": 40, "r²SCAN": 36}, "Huang_Rhys_factor": {"HSE06": 28.0, "DD-r²SCAN": 29.0, "HISS": 29.0, "r²SCAN": 26.0}}], "electron_capture": {"reaction": "Hg_Al(-2) + e⁻ → Hg_Al(-3)", "centre": "repulsive", "energy_released_eV": {"HSE06": 0.72, "DD-r²SCAN": 1.53, "HISS": 1.22, "r²SCAN": 0.58}, "barrier_on_the_curves_eV": {"HSE06": 0.07, "DD-r²SCAN": 0.0, "HISS": 0.01}, "Marcus's_barrier_eV": {"HSE06": 0.07, "DD-r²SCAN": 0.0, "HISS": 0.01, "r²SCAN": 0.1}, "emitted_light_eV": {"DD-r²SCAN": 0.13}, "absorbed_light_that_frees_the_carrier_eV": {"HSE06": 2.13, "DD-r²SCAN": 3.01, "HISS": 2.73, "r²SCAN": 1.95}, "direct_multiphonon_cross_section_at_300_K_cm²": {"HSE06": 3.2e-18, "DD-r²SCAN": 2.5e-17, "HISS": 2e-17, "r²SCAN": 1.4e-18}, "its_range_among_the_hybrids_in_decades": 0.9, "in_HSE06": {"coupling_eV_per_u½Å": 0.14, "coupling_taken_at": "Hg_Al(-3)", "Sommerfeld_factor_at_300_K": 0.00023, "coefficient_at_300_K_cm³_per_s": 6.1e-11, "cross_section_cm²": {"150 K": 1.8e-19, "450 K": 1.4e-17}, "its_activation_energy_near_300_K_eV": 0.1}}, "hole_capture": {"reaction": "Hg_Al(-3) + h⁺ → Hg_Al(-2)", "centre": "attractive", "energy_released_eV": {"HSE06": 7.4, "DD-r²SCAN": 8.62, "HISS": 8.22, "r²SCAN": 6.57}, "barrier_on_the_curves_eV": {"HSE06": "over 2.5", "DD-r²SCAN": "over 2.5", "HISS": "over 2.5", "r²SCAN": "over 2.5"}, "Marcus's_barrier_eV": {"HSE06": "over 2.5", "DD-r²SCAN": "over 2.5", "HISS": "over 2.5", "r²SCAN": "over 2.5"}, "emitted_light_eV": {"HSE06": 5.98, "DD-r²SCAN": 7.14, "HISS": 6.72, "r²SCAN": 5.2}, "its_width_at_0_K_eV": {"HSE06": 0.67, "DD-r²SCAN": 0.69, "HISS": 0.7, "r²SCAN": 0.66}, "absorbed_light_that_frees_the_carrier_eV": {"DD-r²SCAN": 10.02}, "doubts_on_the_cross_section": "In HSE06 the capture releases over three times its relaxation energy, where one vibration gives far too little, and other routes usually take over. An attractive centre often captures much faster through its hydrogen-like states.", "direct_multiphonon_cross_section_at_300_K_cm²": {"HSE06": "under 1e-24", "DD-r²SCAN": "under 1e-24", "HISS": "under 1e-24", "r²SCAN": "under 1e-24"}, "in_HSE06": {"coupling_eV_per_u½Å": 0.012, "coupling_taken_at": "Hg_Al(-2)", "Sommerfeld_factor_at_300_K": 46.0}}, "agreement_between_methods": {"the_level_lies": {"in the gap's upper half": "HSE06, DD-r²SCAN, HISS and r²SCAN"}, "the_lower_barrier_on_the_curves_is": {"the electron's": "HSE06, DD-r²SCAN, HISS and r²SCAN"}, "the_electron's_capture_is": {"not inverted": "HSE06, HISS and r²SCAN", "inverted": "DD-r²SCAN"}, "the_hole's_capture_is": {"inverted": "HSE06, DD-r²SCAN, HISS and r²SCAN"}, "range_of_λ_among_the_hybrids_as_percent_of_its_mean": 9}, "atoms_in_HSE06": {"orbital_that_takes_the_carrier": "By Löwdin's projections at x = 0.5 and one k-point, which can make like atoms differ, it has 45% on Hg1 (mostly s), 9% on O2 (mostly p), 9% on O1 (mostly p) and 9% on O3 (mostly p), and 2% on the half of the atoms that is furthest from the defect.", "bonds_and_near_distances_that_change_most_Å_from_-2_to_-3": ["O1–Hg1 2.166 → 2.290", "O2–Hg1 2.166 → 2.289", "O3–Hg1 2.167 → 2.289", "Al3–O6 2.124 → 2.208", "Al1–O4 2.124 → 2.208", "O5–Al2 2.124 → 2.208"], "columns": "atom | place at x = 0, in Å from the defect's middle | move to x = 1, in Å | moments at x = 0 and 1, in μB | Bader charges likewise", "nearest_atoms": ["Hg1 | 0.00 0.00 0.00 | 0.00 0.00 0.14 | 0.40 0.00 | 0.57 0.01", "O1 | 2.15 -0.13 0.27 | 0.14 0.00 -0.04 | 0.10 0.00 | -1.63 -1.69", "O2 | -1.19 -1.79 0.27 | -0.07 -0.12 -0.04 | 0.10 0.00 | -1.63 -1.69", "O3 | -0.96 1.92 0.27 | -0.07 0.12 -0.04 | 0.10 0.00 | -1.63 -1.69", "Al1 | 2.35 -1.36 -1.12 | -0.04 0.01 -0.02 | 0.01 0.00 | 2.59 2.59", "Al2 | -2.35 -1.36 -1.12 | 0.03 0.03 -0.02 | 0.01 0.00 | 2.59 2.59", "Al3 | 0.00 2.71 -1.12 | 0.01 -0.04 -0.02 | 0.01 0.00 | 2.59 2.59", "O4 | 3.98 -1.48 0.24 | 0.05 -0.05 0.00 | 0.01 0.00 | -1.72 -1.71", "O5 | -3.27 -2.71 0.24 | -0.07 -0.02 0.00 | 0.01 0.00 | -1.72 -1.71", "O6 | -0.71 4.19 0.24 | 0.02 0.07 0.00 | 0.01 0.00 | -1.72 -1.71"]}, "curves_in_HSE06": {"columns": "x | Q in u½Å | the cell's energy in eV above its own minimum, of Hg_Al(-2) | of Hg_Al(-3). Brackets mark a point that the curve leaves out, as one charge's electrons are changing their state there or before it, and a dash one that wasn't obtained.", "points": ["-1.82 | -4.53 | 2.585 | –", "-1.20 | -2.98 | 1.324 | (2.993)", "-0.76 | -1.90 | 0.587 | (2.216)", "-0.37 | -0.91 | 0.140 | (1.512)", "0.00 | 0.00 | 0.000 | 0.882", "0.25 | 0.62 | 0.065 | 0.515", "0.50 | 1.24 | 0.258 | 0.234", "0.75 | 1.86 | 0.578 | 0.059", "1.00 | 2.48 | 1.020 | 0.000", "1.39 | 3.44 | 1.932 | 0.142", "1.79 | 4.45 | 3.172 | 0.599", "2.21 | 5.49 | 4.744 | 1.396", "2.66 | 6.60 | 6.707 | 2.596"]}, "host_crystal": {"primitive_cell_Å": ["-4.7596 0.0000 0.0000", "2.3798 -4.1219 0.0000", "-2.3798 1.3740 4.3321"], "supercell_matrix": [[-2, -3, -1], [0, 2, -1], [3, 0, -1]], "nearest_image_Å": 12.7, "means_over_directions_in_r²SCAN": {"optical_permittivity": 3.1, "static_permittivity": 10.1, "mean_longitudinal_optical_phonon_meV": 108}, "masses_of_one_band_and_valley_in_HSE06": {"electron": {"density_of_states": 0.38, "harmonic_mean": 0.38}, "hole": {"density_of_states": 2.1, "harmonic_mean": 0.9}}}, "run_times": ["HSE06 relaxation and search for lower electronic states in our DFT code, 3 runs (190 atoms): 18 to 28 s each on one H100.", "HSE06 in our DFT code: both charges' relaxations, the points of both curves, and the searches for lower electronic states (190 atoms): 134 s on one H100.", "HSE06 relaxation of the perfect supercell, and band edges in the primitive cell, in our DFT code (190 atoms): 22 s on one H200.", "HSE06 electron–phonon couplings with the band edges in our DFT code (190 atoms): 111 s on one H100.", "DD-r²SCAN in our DFT code: both charges' relaxations, the points of both curves, and the searches for lower electronic states (190 atoms): 181 s on one H100.", "DD-r²SCAN relaxation of the perfect supercell, and band edges in the primitive cell, in our DFT code (190 atoms): 14 s on one H200.", "HISS in our DFT code: both charges' relaxations, the points of both curves, and the searches for lower electronic states (190 atoms): 192 s on one H100.", "HISS relaxation of the perfect supercell, and band edges in the primitive cell, in our DFT code (190 atoms): 28 s on one H200.", "r²SCAN in our DFT code: both charges' relaxations, the points of both curves, and the searches for lower electronic states (190 atoms): 579 s on 32 vCPUs (AMD EPYC 9755).", "r²SCAN relaxation of the perfect supercell, and band edges in the primitive cell, in our DFT code (190 atoms): 12 s on 32 vCPUs (AMD EPYC)."]}